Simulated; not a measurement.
{"formula": "KLiBeO2", "space_group": "C2/c", "property": "relaxed structure and formation energy", "method": {"name": "r²SCAN", "program": "dft", "known_error": "On oxides and halides in our tests, it missed measured formation enthalpies by 0.07 eV per atom and volumes by 1% on average. Its competing phases and elements may have used any of our builds. Put on one zero, their energies agreed within 0.13 meV per atom in nine of ten, but about one magnetic run in fifty ended in another state."}, "notes": ["A learned potential took the relaxation's first steps, and DFT finished it. No distortion of lower symmetry was looked for, except any that an order of spins or orbitals brings, so the crystal may be unstable against one.", "The hull is built from a list of measured and predicted phases of these elements, in the same method. Most of those were relaxed by a learned potential and then loosely by DFT, which in a few left the potential's cell as it was.", "The formation energy is relative to bcc K, bcc Li, hcp Be and O₂ molecules.", "Our list of phases has no other structure of this formula, so none was compared.", "The gap in r²SCAN is typically 20 to 30% too narrow, by our tests."], "values": {"formation_energy_eV_per_atom": -2.192, "energy_above_hull_meV_per_atom": 25, "cohesive_energy_eV_per_atom": 4.57, "band_gap_eV": 6.19, "gap_is_direct": true, "least_direct_gap_eV": 6.19, "density_g_per_cm3": 2.85, "volume_Å3_per_atom": 10.14, "magnetic_order": "none", "dimensions_of_bonding": 3, "is_polar": false, "nearest_neighbours_Å": {"Be–O": 1.67, "Li–O": 1.94, "K–Li": 2.51}, "neighbours": {"K": "4 Li (2 at 2.51 and 2 at 3.03 Å), 8 O at 2.66 to 2.95 Å, 4 Be (2 at 2.87 and 2 at 3.04 Å) and 2 K at 3.22 Å [2 more O at 3.29 Å]", "Li": "4 O (2 at 1.94 and 2 at 2.08 Å), 1 Be at 2.35 Å, 4 K (2 at 2.51 and 2 at 3.03 Å) and 2 Li at 2.67 Å", "Be": "4 O (2 at 1.67 and 2 at 1.70 Å), 2 Be at 2.29 Å, 1 Li at 2.35 Å and 2 K at 2.87 Å [BeO₄ tetrahedron, angles 94 to 123°]", "O": "2 Be at 1.67 and 1.70 Å (86° apart), 2 Li at 1.94 and 2.08 Å and 4 K at 2.66 to 2.95 Å"}, "lowest_mixture_of_other_formulas": [{"formula": "K4Be3O5", "space_group": "C2/c", "share_of_atoms": 0.6, "formation_energy_eV_per_atom": -2.203, "structure_is_from": "the Materials Project"}, {"formula": "Li2BeO2", "space_group": "I-42d", "share_of_atoms": 0.25, "formation_energy_eV_per_atom": -2.39, "structure_is_from": "our own calculations"}, {"formula": "Li2O", "space_group": "Fm-3m", "share_of_atoms": 0.15, "formation_energy_eV_per_atom": -1.982, "structure_is_from": "the Materials Project"}], "energy_above_that_mixture_meV_per_atom": 25}, "structure": {"cell": {"a": 5.596, "b": 8.944, "c": 4.579, "beta": 117.81}, "sites": [["K", "4e", 0, 0.1263, 0.25], ["Li", "4e", 0, 0.7575, 0.25], ["Be", "4e", 0, 0.4944, 0.25], ["O", "8f", 0.1632, 0.3953, 0.0879]], "relaxed_in": "r²SCAN", "before_relaxation": {"source": "a calculated one, made by putting other elements into a structure from the Materials Project or the Crystallography Open Database and relaxing it with the learned potential PET-OMat", "space_group": "C2/c", "cell": {"a": 5.697, "b": 9.066, "c": 4.64, "beta": 118}, "sites": [["K", "4e", 0, 0.1267, 0.25], ["Li", "4e", 0, 0.7552, 0.25], ["Be", "4e", 0, 0.4942, 0.25], ["O", "8f", 0.1619, 0.3955, 0.0885]]}}, "notes_on_the_results": {"notes": ["Through its 4 O, Li shares edges with 2 Li and 1 Be, and corners with 6 Be. Through its 4 O, Be shares edges with 1 Li and 2 Be, and corners with 6 Li. That count leaves out K.", "No moments survive from a start with parallel spins.", "The band gap is direct, at Γ."]}, "run_times": {"relaxation_and_ground_state": ["r²SCAN single point, 2 runs (10 atoms): 9 s (96 k-points, spin-polarised) and 14 s (392 k-points) on 4 vCPUs (Intel Xeon).", "r²SCAN relaxation (10 atoms, 96 k-points, 6 steps): 17 s on 4 vCPUs (AMD EPYC 7R43).", "r²SCAN single point with band energies, 2 runs (10 atoms, 96 k-points): 7 s (bands at 186 k-points) and 9 s (bands at 5 k-points) on 4 vCPUs.", "Together these used 3.7 vCPU-minutes."]}}